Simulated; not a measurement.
{"formula": "Rh2(SeO3)3", "space_group": "P6_3/m", "property": "electronic permittivity and Born charges", "method": {"name": "HSE06 perturbation theory, with the ions held, on the structure from r²SCAN", "program": "dft", "known_error": "In our tests of HSE06 on 19 crystals without moments, the electronic permittivity was typically 2% from the measured one, and at worst 35% too low."}, "notes": ["The indices and the reflectance, at normal incidence, hold well below the gap and above the vibrations, and the polarisability is by Clausius and Mossotti's relation. A single permittivity is a mean over directions, and the single index and the reflectance follow from the mean electronic permittivity. The principal indices are listed lowest first, and the birefringence is their spread.", "Tensors have x along a and y in the plane of a and b, and a Born tensor is that of the atom at its site's listed position, with a row for each direction of the field. An element's sites are numbered in the structure's order.", "The structure's stability wasn't tested in HSE06.", "The remaining notes are on the crystal's structure and ground state.", "In our tests on compounds of Rh, Ir, Pd, Pt or Au with oxygen or a halogen, the gap in r²SCAN was typically 30 to 50% narrower than HSE06's, which may itself be too wide."], "structure": {"cell": {"a": 7.854, "c": 7.482}, "sites": [["Rh", "4f", "1/3", "2/3", 0.0632], ["Se", "6h", 0.3135, 0.0411, 0.25], ["O", "6h", 0.11, 0.5366, 0.25], ["O", "12i", 0.1823, 0.7701, 0.569]], "relaxed_in": "r²SCAN", "starting_structure": "a calculated one from the Open Quantum Materials Database"}, "values": {"electronic_permittivity": 4.51, "refractive_index": 2.12, "principal_refractive_indices": [2.024, 2.024, 2.312], "birefringence": 0.288, "reflectance_below_the_gap": 0.13, "electronic_polarisability_Å3_per_formula_unit": 25.7, "electronic_permittivity_tensor": [[4.1, 0, 0], [0, 4.1, 0], [0, 0, 5.35]], "born_charges_e": [{"site": "Rh", "mean": 3.12, "tensor": [[2.65, -0.4, 0], [0.4, 2.65, 0], [0, 0, 4.07]]}, {"site": "Se", "mean": 3.18, "tensor": [[1.57, -0.45, 0], [-1.65, 3.95, 0], [0, 0, 4.02]]}, {"site": "O1", "mean": -1.86, "tensor": [[-1.24, -2.01, 0], [-0.9, -2.56, 0], [0, 0, -1.78]]}, {"site": "O2", "mean": -1.7, "tensor": [[-1.8, -0.11, 1.14], [-0.34, -0.82, 0.39], [1.58, 0.01, -2.48]]}]}, "ground_state": {"method": "r²SCAN", "program": "dft", "energy_above_hull_meV_per_atom": 13, "magnetic_order": "none"}, "run_times": {"this_property": ["HSE06 single point (28 atoms, 3×3×3 k-mesh): 37 s on 16 vCPUs (Intel Xeon).", "HSE06 DFPT permittivity and Born charges with their ground state (28 atoms, 3×3×3 k-mesh, further k-points of its own for the field's response): 1.8 min on 32 vCPUs (Intel Xeon).", "Together these used 67 vCPU-minutes."]}}